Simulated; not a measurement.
{"formula": "YAcWO6", "space_group": "P312", "property": "refractive index and optical absorption", "method": {"name": "r²SCAN by independent particles, moved to HSE06's gap, without excitons, local fields, phonons or spin–orbit coupling", "program": "dft", "known_error": "In our tests on 54 crystals with direct gaps over 1.2 eV, it missed the refractive index measured below the gap by 3% on average, while Abbe numbers were about a quarter too high, and absorption near the edge was often only half the measured."}, "notes": ["If p, d or f levels of W form a band edge, spin–orbit coupling mixes them, which can brighten a weak or forbidden transition, though not one that parity forbids.", "The onsets share the error of HSE06's gap. In our tests on 35 oxides of early transition metals to which it gave over 4 eV, HSE06's gap was always wider than the measured one, mostly an edge of absorption, by 1.0 eV on average.", "The remaining notes are on the crystal's structure and ground state.", "In a wide-gap oxide of Ti, V, Nb, Ta, Mo or W, the gap in r²SCAN is typically 0 to 15% below the measured edge of absorption, by our tests."], "caution": "Some of these results are doubtful; see the notes after them.", "structure": {"cell": {"a": 5.561, "c": 5.198}, "sites": [["Y", "1a", 0, 0, 0], ["Ac", "1d", "1/3", "2/3", 0.5], ["W", "1e", "2/3", "1/3", 0], ["O", "6l", 0.3744, 0.0545, 0.7898]], "relaxed_in": "r²SCAN", "starting_structure": "a calculated one from the Alexandria database"}, "values": {"refractive_index_at_long_wavelengths": 2.02, "electronic_permittivity": 4.08, "refractive_index_at_589_nm": 2.07, "refractive_index_at_589_nm_by_polarisation": {"across c": 2.09, "along c": 2.03}, "birefringence_at_long_wavelengths": 0.056, "birefringence_at_589_nm": 0.06, "abbe_number": 28, "onset_of_direct_absorption_at_1_per_μm_eV": 4.96, "onset_above_band_gap_eV": 0.27, "onset_of_direct_absorption_at_10_per_μm_eV": 5.2, "direct_absorption_at_589_nm_per_μm": 0, "efficiency_of_an_ideal_solar_cell_0.5_μm_thick_by_direct_absorption_percent": 0.0}, "ground_state": {"method": "r²SCAN", "program": "dft", "energy_above_hull_meV_per_atom": 79, "magnetic_order": "none"}, "notes_on_the_results": {"notes": ["Every transition is moved up by 1.04 eV, which makes the least direct gap 4.69 eV, as in HSE06. That is also its band gap.", "The transition across r²SCAN's least direct gap, at Γ, is forbidden or nearly so: its Kane energy 2|p|²/m is under 0.01 eV. The first transition at that point whose mean Kane energy is 1 eV or more lies 0.86 eV higher.", "The polarisations' onsets lie close together: their spread, from where one reaches 1 per μm to where all do, is 0.08 eV.", "Up to 12 eV, the mean ε₂, smoothed by 0.1 eV, has peaks of 7.9 at 5.9 eV and 2.6 at 7.5 eV.", "Spin–orbit coupling, which is left out, narrows the least direct gap by 0.09 eV, and may move the onsets by as much."]}, "run_times": {"this_property": ["HSE06 single point with band energies (9 atoms, 4×4×4 k-mesh, bands at 1 k-point): 26 s on 16 vCPUs (Intel Xeon).", "r²SCAN single point with independent-particle optics, 2 runs (9 atoms, 150 k-points): 29 s (1 k-point for the optics, 39 empty bands) and 15 min (52 empty bands, k·p interpolation between the k-points) on 4 vCPUs (Intel Xeon).", "Together these used 67 vCPU-minutes."]}}